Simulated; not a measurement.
{"formula": "V6GeSi", "space_group": "Pm-3", "property": "magnetic ordering temperature, exchange couplings and magnons", "method": {"name": "r²SCAN linear response, with a classical Monte Carlo", "program": "The DFT code and UppASD 6.0.2"}, "notes": ["The spins are turned slightly, with all the electrons free to relax, and the energy is mapped on E = −Σ J e·e over pairs of unit vectors, so a positive J favours parallel spins.", "The Curie–Weiss temperature is much rougher than an ordering temperature, and can have the wrong sign where couplings compete.", "A coupling's neighbours are the number of such pairs that an atom of its first site has, on average."], "caution": "Some of these results are doubtful; see the notes after them.", "values": {"curie_temperature_K": 11, "mean_field_temperature_K": 21, "curie_weiss_temperature_K": 21, "model_keeps_the_order": true, "magnon_bandwidth_meV": 96, "spin_wave_stiffness_meV_Å2": 657, "exchange_stiffness_pJ_per_m": 3.5, "mean_spins_with_what_they_induce_μB": {"V": 0.23}, "chief_couplings": [{"pair": "V–V", "distance_Å": 2.3, "neighbours": 1, "J_meV": -1.85}, {"pair": "V–V", "distance_Å": 2.41, "neighbours": 1, "J_meV": -1.35}, {"pair": "V–V", "distance_Å": 2.88, "neighbours": 8, "J_meV": -0.47}, {"pair": "V–V", "distance_Å": 4.37, "neighbours": 8, "J_meV": 0.14}, {"pair": "V–V", "distance_Å": 4.43, "neighbours": 8, "J_meV": 0.12}, {"pair": "V–V", "distance_Å": 4.71, "neighbours": 2, "J_meV": 0.72}, {"pair": "V–V", "distance_Å": 4.71, "neighbours": 4, "J_meV": -0.01}, {"pair": "V–V", "distance_Å": 5.29, "neighbours": 2, "J_meV": 0.25}, {"pair": "V–V", "distance_Å": 5.29, "neighbours": 2, "J_meV": 0.18}]}, "structure": {"cell": {"a": 4.706}, "sites": [["V", "6f", 0.2561, 0, 0.5], ["Ge", "1a", 0, 0, 0], ["Si", "1b", 0.5, 0.5, 0.5]], "relaxed_in": "r²SCAN", "starting_structure": "a calculated one from the Materials Project"}, "ground_state": {"method": "r²SCAN", "program": "dft", "energy_above_hull_meV_per_atom": 0, "magnetic_order": "ferromagnetic", "kind_of_order_is_decided_in_this_method": false}, "notes_on_the_results": {"notes": ["No d or f shell in it has a moment of over 0.25 μB, so the model takes the atoms with the largest moments for its spins. Such moments needn't act as rigid spins, so its temperatures may be far off.", "In this calculation it is a metal.", "All of one atom's couplings add up to: V +5.46 meV. The model fades them out between 12 and 24 Å, and each sum is of the faded ones, though the chief couplings are given whole. Couplings that aren't listed change these sums markedly.", "In the model this order is stable against every small turn, so no spiral, canting or other order lies lower.", "Moments this small change their size as they turn, which the model leaves out, so the temperatures may be wrong by a factor of two or more. Couplings that oppose this order cancel 62% of those that favour it. The Monte Carlo's figure is sensitive to errors in that share.", "The magnons are from linear spin-wave theory without anisotropy. The higher magnons would be broadened by the electrons' spin flips. The model holds these small moments at a fixed size, so its magnons may be far off.", "The response is on a k-mesh of 864 points, with a smearing of 0.1 eV.", "A metal's distant couplings converge slowly. In our test on 142 metals of up to 16 atoms, by the force theorem, a k-mesh 1.5 times as fine, with the couplings faded out by 36 Å, changed the mean-field temperature by a median 1%. It changed those stiffnesses and magnon speeds that we would give as values by a median 3%, and one in ten by over 14%, and it reversed the order's stability against small turns in 9 of the metals.", "The remaining notes are on the crystal's structure and ground state.", "The magnetic order is undecided, since the lowest states are too close to rank with confidence. DFT often gives a metal weak moments that the real one lacks, so this one's may not be real."]}, "run_times": {"this_property": ["r²SCAN single point (8 atoms, 128 k-points, spin-polarised, light settings): 7 s on 4 vCPUs (AMD EPYC).", "r²SCAN single point with exchange couplings (8 atoms, 864 k-points, spin-polarised): 9.5 min on 8 vCPUs (Intel Xeon).", "UppASD, classical Heisenberg Monte Carlo temperature scan with the model's ground state and spin waves (6 spins and 10,236 couplings per cell, supercells of some thousands of spins): 7.4 min on 4 vCPUs (AMD EPYC).", "Together these used 1.8 vCPU-hours."]}}